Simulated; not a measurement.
{"formula": "IrAu2Sn6", "space_group": "Immm", "property": "plasma frequency and Fermi velocity", "method": {"name": "r²SCAN", "program": "The DFT code and BoltzTraP2 26.3.1", "known_error": "In our tests on 28 metals, its plasma frequencies missed the measured ones by 13% in the median and were mostly too high, most of all in the magnets Fe and FeSn, at 1.7 and 2.6 times the measured."}, "notes": ["BoltzTraP2 interpolated the bands from 1173 irreducible k-points. The sums over the Fermi surface are at 300 K, without spin–orbit coupling. The plasma frequency is Drude's, unscreened. All electrons are taken to have one mean free path λ, which isn't calculated. Correlations that make electrons heavier are left out.", "The remaining notes are on the crystal's structure and ground state.", "r²SCAN puts grey tin, the reference for Sn, about 0.1 eV per atom too far below white tin, the metal (against the real difference in Mehl et al., arXiv:2010.07168). So a metal's formation energy can be about 0.1 eV too high for each Sn atom, as our fit to measured intermetallics also finds, with a wide scatter. That changes its energy above the hull only where elemental Sn is a competing phase."], "structure": {"cell": {"a": 4.668, "b": 6.639, "c": 13.852}, "sites": [["Ir", "2a", 0, 0, 0], ["Au", "4i", 0, 0, 0.3367], ["Sn", "4h", 0, 0.2656, 0.5], ["Sn", "8l", 0, 0.2452, 0.1622]], "relaxed_in": "r²SCAN", "starting_structure": "a calculated one from the Alexandria database"}, "values": {"plasma_frequency_eV": 5.43, "rms_fermi_velocity_1e5_m_per_s": 7.99, "resistivity_times_mean_free_path_1e-16_ohm_m2": 14.1, "lowest_plasma_frequency_eV": 5.2, "highest_plasma_frequency_eV": 5.54, "resistivity_times_mean_free_path_along_best_axis_1e-16_ohm_m2": 13.4, "resistivity_times_mean_free_path_along_worst_axis_1e-16_ohm_m2": 15.6}, "ground_state": {"method": "r²SCAN", "program": "dft", "energy_above_hull_meV_per_atom": 45, "magnetic_order": "none"}, "notes_on_the_results": {"notes": ["The plasma frequency is 5.54 eV along b, 5.53 along a and 5.20 along c, with a root mean square of 5.43. On their own k-mesh, these sums have 0.42 states per eV and atom at the Fermi level.", "The resistivity times λ is 13.4 × 10⁻¹⁶ Ω m² along a, 13.6 along b and 15.6 along c, with a harmonic mean of 14.1."]}, "run_times": {"this_property": ["r²SCAN single point with band energies (9 atoms, 192 k-points, bands at 66 k-points): 21 s on 4 vCPUs (AMD EPYC).", "r²SCAN single point with band energies, 6 runs (9 atoms, 192 k-points): from 13 s (bands at 159 k-points) to 32 s (bands at 1,173 k-points) on 16 vCPUs (AMD EPYC), summing to 2.1 min.", "BoltzTraP2, band interpolation and Boltzmann transport, 4 runs (9 atoms, 5 bands): from 10 s (66 irreducible k-points) to 15 s (1,173 irreducible k-points) on 4 vCPUs (AMD EPYC), summing to 48 s.", "Together these used 38 vCPU-minutes."]}}